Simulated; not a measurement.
{"what": "The least recoil energy that knocks HfCl off a surface, as in sputtering and in the ion step of plasma atomic layer etching", "surface": "hydroxylated monoclinic HfO₂(001), with 7.6 bridging OH per nm², then modified (OH replaced by Cl: 1 in the cell, or 0.9 per nm²)", "kick": "It's given to the group HfCl, led by its Hf, with ligands that it shared with its neighbours, along the outward normal. All its atoms get the same velocity, whereas a real collision usually hits one. Of a recoil of the Hf alone, only 83% would be the motion of the group as a whole, so its threshold could be quite different.", "series": "Other records change the material, its ending, the modifier, its coverage, the kicked atoms or the angle.", "method": "Born–Oppenheimer molecular dynamics in plane-wave PAW DFT, with r²SCAN in VASP, a cutoff of 400 eV and no dipole correction. It has Γ alone, Gaussian smearing of 0.08 eV, whose free energy it follows, and the PAW files Cl, H, Hf_pv and O.", "search": "The kicked atoms are given one common velocity, and the rest start still, at 0 K. Velocity Verlet moves them on VASP's forces, with no thermostat and a time step that keeps each move under about 0.1 Å. As bonds stretch, the electrons are solved again from spin-polarised starts, and a lower state is taken. A trial near the threshold then goes back to about where that state became the lower. The energy that it still gains is added to the outward motion of the kicked atoms and their ligands. A trial ends once the leading atom has turned back, or has come clear, with whatever it carries, by 2.5 Å more than the covalent radii's sum and at least 4 Å, or by 0.8 Å less once it's over the whole slab and pulled by under 0.2 eV/Å. One that does neither in 1.6 ps or 700 steps, or that nears the slab's next image, counts as not leaving. One that is clear counts as leaving if it has energy to spare. That is its kinetic energy along the normal, less the binding that remains and the numerical drift of the total energy, of which a hot molecule, or one with atoms that weren't kicked, is charged only its rise's share. The binding comes from the slab and the fragment calculated apart, each neutral and as it stands. Kicks are tried until one that takes it off and one that doesn't lie within 6%. That assumes that a stronger kick never does less, which can fail where the atom runs into others or can take them with it. Where that seemed likely, a weaker kick was tried too.", "limits": "This is one site and one direction, and counts only the first flight. What leaves is taken to be neutral, and the electrons stay in their lowest state that was found. Their total spin is free to change, which a real flight may be too quick for, and would then cost more. There are no vibrations, which would spread the threshold, and no spin–orbit coupling, which would lower it for a heavy open-shell atom. It isn't the ion energy at which sputtering begins, since an ion passes on only part of its energy, and that has to be turned outwards.", "check_against_measurements": "Three thresholds in r²SCAN were checked against electron-beam damage. A threshold's largest part is the energy to free an atom, which was checked by 24 elements' cohesive energies, without zero-point or spin–orbit terms. In r²SCAN those are a mean of 0.36 eV (6%) off, and the differences between elements 0.51 eV (25%), of which 94% have the right sign. The three thresholds meet the marks that were set beforehand, and those differences miss theirs, of 20%. Neither check has a surface of this sort, so it's unchecked.", "slab": "Hf₃₂ClH₁₅O₇₁, over 106 Å². The slab was cut from the bulk crystal, with 4 trilayers, of which the lowest is held. Water was split on it, at places that were sought with the learned potential PET-MAD and ranked in r²SCAN+rVV10. Its back has the same ending, which is held too. The modified layer is the lowest, in r²SCAN+rVV10 in our DFT code, of those that learned potentials proposed after 5,050 trial structures. A plasma leaves a layer that is less ordered, and often thicker. Its lattice is r²SCAN+rVV10's, from our DFT code. Its free atoms were relaxed in r²SCAN in VASP, to a largest force of 0.03 eV/Å.", "threshold_in_r²SCAN": {"eV": 17.9, "between_eV": [17.64, 18.21], "found": "as the middle of those two kicks, to within 1.6%", "the_Hf_leaves_just_above_it_as": "HfClO(OH)"}, "the_kicked_atoms": {"about": "In r²SCAN, before the kick. Bonds are judged by distance, up to 1.25 times the covalent radii's sum, but none is counted between a compound's cations, and only one for an H on a non-metal. Bader's charges scatter by about 0.1 e between like atoms.", "kicked_mass_Da": 213.9, "depth_of_the_Hf_under_the_highest_atom_Å": 1.8, "bonds_to_the_rest_Å": {"Hf–O": [1.96, 2.02, 2.05, 2.15, 2.19], "Cl–Hf": [2.75]}, "bonds_within_the_group_Å": {"Hf–Cl": [2.54]}, "in_the_way": "Going straight, a kicked Hf would pass 1.74 Å from O 105. They're 1.96 Å apart at rest, and their covalent radii sum to 2.41. That atom is carried off too.", "Bader_charges_e": {"the_kicked_Hf": 2.55, "the_whole_group": 1.87, "mean_of_the_atoms_that_hold_it": {"Hf": 2.61, "O": -1.31}}, "the_slab's_gap_on_these_k_points_eV": 4.58}, "frozen_removal_energy": {"about": "The energy to take the kicked atoms far away with every atom frozen, theirs and the slab's, as single points on the r²SCAN structure. The slab and the free atoms are each neutral, and each the lowest that a few starting spins led to. The other methods start from r²SCAN's electronic states, and only rVV10 has long-range dispersion. Nothing relaxes, so it's more than a desorption energy.", "eV": {"r²SCAN": 20.12, "r²SCAN+rVV10": 20.57, "PBEsol": 20.14, "RPBE": 17.5, "HSE06": 20.08}, "the_methods": "agree that it costs energy", "spread_eV": 3.07, "spread_%_of_r²SCAN's": 15.2, "moments_in_r²SCAN_μB": {"free HfCl": 1, "the slab that is left": 3.0}}, "trials_in_r²SCAN": [{"kick_eV": 17.08, "outcome": "the Hf turned back", "after_fs": 297, "steps_calculated": 233, "highest_rise_of_the_group's_centre_Å": 3.66, "drift_of_the_total_energy_%_of_the_kick": 4.9}, {"kick_eV": 17.64, "outcome": "the Hf turned back", "after_fs": 335, "steps_calculated": 230, "highest_rise_of_the_group's_centre_Å": 4.2, "drift_of_the_total_energy_%_of_the_kick": 4.8}, {"kick_eV": 18.21, "outcome": "HfClO(OH) leaves", "after_fs": 336, "steps_calculated": 225, "highest_rise_of_the_group's_centre_Å": 6.17, "binding_that_remains_eV": 0.1, "spare_eV": 1.79, "drift_of_the_total_energy_%_of_the_kick": 4.7}, {"kick_eV": 19.41, "outcome": "HfClO(OH) leaves", "after_fs": 252, "steps_calculated": 181, "highest_rise_of_the_group's_centre_Å": 5.78, "kinetic_energy_along_the_normal_eV": 4.08, "binding_that_remains_eV": 0.0, "spare_eV": 3.81, "drift_of_the_total_energy_%_of_the_kick": 3.8}, {"kick_eV": 22.05, "outcome": "HfClO(OH) leaves", "after_fs": 183, "steps_calculated": 125, "highest_rise_of_the_group's_centre_Å": 5.26, "kinetic_energy_along_the_normal_eV": 7.19, "binding_that_remains_eV": 0.1, "spare_eV": 6.83, "drift_of_the_total_energy_%_of_the_kick": 2.5}, {"kick_eV": 28.47, "outcome": "HfClO(OH) leaves", "after_fs": 134, "steps_calculated": 97, "highest_rise_of_the_group's_centre_Å": 5.04, "kinetic_energy_along_the_normal_eV": 13.62, "binding_that_remains_eV": 0.16, "spare_eV": 13.19, "drift_of_the_total_energy_%_of_the_kick": 1.7}], "the_slowest_flight_that_left": {"about": "In r²SCAN, after the kick of 18.21 eV. The rise, the kinetic energy and the pull are along the normal, for the centre of mass of the kicked atoms with any ligands that hung on them, less any that have broken away. Their moment is that within the PAW spheres, which hold only part of it.", "columns": ["fs", "rise_Å", "kinetic_energy_eV", "the_cell's_potential_energy_eV", "pull_back_eV_per_Å", "moment_μB"], "rows": [[13.3, 0.53, 16.09, 1.78, 5.9, 0.0], [26.8, 1.02, 13.28, 3.67, 5.62, 0.0], [41.8, 1.51, 10.52, 5.48, 5.61, 0.0], [59.8, 2.02, 7.71, 8.18, 5.54, 0.0], [80.8, 2.52, 4.64, 10.67, 6.14, 0.0], [107.8, 3.0, 3.14, 12.15, 1.56, 0.0], [140.8, 3.51, 2.55, 12.26, -2.02, 0.0], [172.3, 4.0, 2.57, 11.32, -0.13, 0.0], [205.3, 4.51, 2.24, 11.12, 2.46, 0.0], [242.83, 5.01, 1.75, 11.74, 1.48, 0.0], [283.3, 5.52, 1.66, 11.51, -0.38, 0.0], [322.3, 6.0, 1.73, 11.7, -0.24, 0.0]], "hardest_pull_eV_per_Å": 6.58, "at_a_rise_of_Å": 2.35, "as_HfClO(OH)_comes_clear": {"angle_from_the_normal_deg": 3, "kinetic_energy_of_its_sideways_motion_eV": 0.01, "kinetic_energy_of_its_rotation_and_vibration_eV": 1.25, "kinetic_energy_of_the_slab_eV": 3.85, "largest_move_of_an_atom_of_the_slab_Å": 2.51}}, "tests_of_the_method": {"The frozen removal energy in r²SCAN on a shifted 2×2 mesh": {"eV": 20.17, "difference_eV": 0.05, "difference_%": 0.2}}, "structure": {"about": "In Å, with atoms counted from 0.", "cell": [[10.179, 0.0, 0.0], [0.0, 10.368, 0.0], [0.0, 0.0, 25.6]], "symbols": ["H", "H", "H", "H", "O", "O", "O", "O", "H", "H", "H", "H", "O", "O", "O", "O", "O", "O", "O", "O", "Hf", "Hf", "Hf", "Hf", "Hf", "Hf", "Hf", "Hf", "O", "O", "O", "O", "O", "O", "O", "O", "O", "O", "O", "O", "O", "O", "O", "O", "Hf", "Hf", "Hf", "Hf", "Hf", "Hf", "Hf", "Hf", "O", "O", "O", "O", "O", "O", "O", "O", "O", "O", "O", "O", "O", "O", "O", "O", "Hf", "Hf", "Hf", "Hf", "Hf", "Hf", "Hf", "Hf", "O", "O", "O", "O", "O", "O", "O", "O", "O", "O", "O", "O", "O", "O", "O", "O", "Hf", "Hf", "Hf", "Hf", "Hf", "Hf", "Hf", "Hf", "O", "O", "O", "O", "O", "O", "O", "O", "H", "H", "H", "H", "O", "O", "H", "O", "H", "Cl", "H"], "positions": [[8.379, 7.145, 2.0], [3.289, 7.146, 2.0], [3.292, 1.962, 2.0], [8.381, 1.962, 2.001], [8.919, 6.507, 2.472], [3.829, 6.508, 2.472], [8.92, 1.324, 2.473], [3.831, 1.323, 2.473], [0.564, 5.377, 2.64], [0.565, 0.193, 2.641], [5.654, 0.192, 2.641], [5.653, 5.374, 2.643], [9.429, 9.07, 2.774], [4.34, 9.07, 2.774], [9.429, 3.885, 2.775], [4.339, 3.886, 2.775], [1.187, 5.975, 3.099], [6.277, 0.791, 3.099], [1.188, 0.791, 3.1], [6.276, 5.973, 3.1], [2.993, 4.966, 3.691], [8.083, 4.966, 3.691], [2.994, 10.15, 3.691], [8.083, 10.15, 3.691], [10.158, 7.59, 3.924], [5.069, 7.59, 3.924], [10.158, 2.406, 3.924], [5.069, 2.406, 3.925], [1.733, 8.621, 4.218], [6.823, 8.621, 4.218], [6.823, 3.437, 4.218], [1.733, 3.438, 4.218], [3.592, 6.409, 5.028], [8.681, 6.409, 5.028], [3.591, 1.225, 5.029], [8.681, 1.225, 5.029], [4.028, 9.074, 5.307], [9.119, 3.891, 5.308], [4.023, 3.89, 5.322], [9.117, 9.073, 5.308], [0.815, 6.827, 5.828], [5.901, 6.828, 5.832], [5.905, 1.644, 5.825], [0.814, 1.645, 5.827], [7.55, 7.953, 6.194], [2.461, 7.954, 6.192], [7.548, 2.774, 6.191], [2.455, 2.771, 6.2], [4.7, 5.406, 6.657], [9.796, 5.401, 6.651], [4.702, 0.22, 6.646], [9.791, 0.216, 6.647], [6.385, 4.261, 6.938], [1.298, 9.441, 6.934], [6.387, 9.441, 6.936], [1.303, 4.26, 6.948], [8.231, 6.512, 7.587], [3.136, 6.516, 7.585], [8.224, 1.33, 7.581], [3.137, 1.331, 7.58], [3.62, 9.028, 7.866], [8.709, 9.022, 7.87], [8.71, 3.841, 7.863], [3.616, 3.849, 7.915], [0.37, 6.084, 8.524], [5.452, 0.903, 8.515], [5.458, 6.093, 8.527], [0.365, 0.903, 8.512], [2.054, 10.133, 8.8], [2.052, 4.943, 8.83], [7.142, 10.128, 8.802], [7.144, 4.944, 8.807], [9.38, 7.579, 9.261], [4.293, 7.594, 9.254], [9.372, 2.396, 9.244], [4.298, 2.39, 9.273], [0.863, 8.689, 9.605], [5.953, 8.696, 9.612], [5.964, 3.487, 9.59], [0.873, 3.487, 9.605], [2.745, 6.454, 10.146], [7.81, 6.454, 10.155], [2.722, 1.278, 10.139], [7.811, 1.268, 10.143], [8.261, 9.12, 10.426], [3.17, 9.135, 10.42], [8.274, 3.937, 10.415], [3.163, 3.93, 10.538], [10.102, 6.926, 11.245], [4.996, 6.979, 11.264], [10.087, 1.744, 11.22], [5.011, 1.74, 11.245], [6.776, 7.955, 11.531], [1.671, 7.957, 11.521], [6.775, 2.756, 11.512], [1.641, 2.72, 11.522], [8.836, 0.204, 11.769], [3.748, 0.208, 11.771], [3.788, 5.441, 11.779], [8.84, 5.394, 11.77], [5.656, 4.459, 12.173], [0.472, 9.577, 12.312], [5.576, 9.582, 12.323], [0.503, 4.392, 12.306], [7.519, 6.502, 12.696], [2.396, 6.489, 12.672], [2.31, 1.218, 12.634], [7.511, 1.304, 12.688], [6.242, 5.024, 12.722], [6.195, 10.19, 12.784], [1.111, 10.218, 12.711], [1.121, 5.035, 12.721], [8.017, 3.85, 12.957], [8.007, 9.045, 12.971], [8.518, 8.405, 13.478], [2.926, 9.028, 12.957], [3.429, 8.392, 13.475], [3.114, 3.788, 13.584], [8.499, 3.224, 13.507]], "held_atoms": [0, 1, 2, 3, 4, 5, 6, 7, 8, 9, 10, 11, 12, 13, 14, 15, 16, 17, 18, 19, 20, 21, 22, 23, 24, 25, 26, 27, 28, 29, 30, 31, 32, 33, 34, 35], "kicked_atoms": [98, 117], "direction_of_the_kick": [0, 0, 1], "moves_of_over_0.2_Å_by_the_end_of_the_trial_at_18.21_eV": {"O 66": [-0.06, -0.12, 0.16], "Hf 69": [0.1, 0.15, 0.12], "Hf 71": [-0.12, -0.11, 0.13], "Hf 73": [0.17, -0.13, 0.41], "O 77": [0.23, 0.02, -0.07], "O 78": [-0.12, 0.06, 0.26], "O 80": [-0.05, 0.15, 0.19], "O 84": [0.17, 0.1, 0.09], "O 88": [0.03, -0.2, -0.08], "O 89": [0.16, 0.17, 0.19], "O 91": [-0.14, 0.2, 0.34], "Hf 92": [0.05, 0.23, 0.04], "Hf 94": [0.07, -0.19, 0.01], "Hf 96": [0.27, -0.15, 0.27], "Hf 98": [0.19, -0.44, 6.41], "Hf 99": [-0.21, 0.05, -0.01], "O 100": [-0.89, 0.08, 4.31], "O 101": [0.14, -0.26, 0.47], "O 103": [-0.28, -0.45, 0.25], "O 105": [0.02, -2.25, 5.53], "O 107": [0.25, 0.02, 0.06], "H 108": [-1.83, -0.98, 3.01], "H 109": [0.13, 0.2, -0.11], "H 110": [-0.01, -0.36, 0.71], "H 111": [-1.36, -1.67, 0.46], "O 112": [-1.11, 0.17, -0.02], "O 113": [0.12, 0.02, 0.33], "H 114": [-0.05, -0.07, 0.35], "O 115": [0.12, -0.42, -0.08], "H 116": [-0.21, -0.24, 0.24], "Cl 117": [0.44, 3.73, 4.96], "H 118": [-1.97, 1.55, -0.09]}}, "run_times": ["r²SCAN relaxation in VASP (119 atoms): 704 s on 32 vCPUs (AMD EPYC).", "single point in VASP (r²SCAN), 8 runs (114 to 119 atoms): 89 to 1,066 s each on 32 vCPUs (AMD EPYC, Intel Xeon).", "single points of a free atom or molecule in VASP, in several spin states (r²SCAN), 5 runs (2 to 5 atoms): 95 to 250 s each on 16 vCPUs (AMD EPYC, Intel Xeon).", "a leg of a r²SCAN trajectory in VASP, 15 runs (119 atoms): 1,196 to 4,938 s each on 32 vCPUs (AMD EPYC, Intel Xeon).", "single points in VASP (r²SCAN, r²SCAN+rVV10, PBEsol, RPBE), 2 runs (117 to 119 atoms): 240 to 607 s each on 32 vCPUs (AMD EPYC).", "single points of a free atom or molecule in VASP, in several spin states (r²SCAN, r²SCAN+rVV10, PBEsol, RPBE) (2 atoms): 358 s on 16 vCPUs (Intel Xeon).", "r²SCAN single point in VASP, with Bader's charges by critic2 (119 atoms): 115 s on 32 vCPUs (AMD EPYC).", "single points in VASP (r²SCAN, HSE06), 2 runs (117 to 119 atoms): 677 to 2,905 s each on 32 vCPUs (AMD EPYC, Intel Xeon).", "single points of a free atom or molecule in VASP, in several spin states (r²SCAN, HSE06) (2 atoms): 326 s on 16 vCPUs (Intel Xeon)."]}